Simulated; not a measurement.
{"formula": "KCrGeS3", "space_group": "P2_1/m", "property": "magnetic ground state among collinear orders", "method": {"name": "r²SCAN", "program": "dft", "known_error": "On insulators without a U in our tests, it told rightly whether a magnet has a net moment or is an antiferromagnet in 124 of 135, missed measured ordered moments by 0.4 μB on average, and gave an order to 9 of 22 that really have none. Its competing phases and elements may have used any of our builds. Put on one zero, their energies agreed within 0.13 meV per atom in nine of ten, but about one magnetic run in fifty ended in another state."}, "notes": ["The moments are spins alone, and a site's is that within a sphere whose radius is about 0.4 of its atom's shortest bond.", "A label such as S1 counts that element's sites, in the structure's order."], "caution": "Some of these results are doubtful; see the notes after them.", "values": {"magnetic_order": "ferromagnetic", "kind_of_order_is_decided_in_this_method": false, "net_moment_μB_per_formula_unit": 3.0, "magnetisation_T": 0.26, "site_moments_μB": {"Cr": 2.78, "S1": -0.04, "S2": -0.09}, "list_of_orders": [{"order": "parallel spins", "energy_meV_per_magnetic_atom": 0}, {"order": "spins opposed in none of the Cr–Cr pairs at 3.49 Å, none at 7.69 Å and half at 7.83 Å", "energy_meV_per_magnetic_atom": 0.1}, {"order": "spins opposed in none of the Cr–Cr pairs at 3.49 Å, none at 7.69 Å and all at 7.83 Å", "energy_meV_per_magnetic_atom": 0.2}, {"order": "spins opposed in none of the Cr–Cr pairs at 3.49 Å, all at 7.69 Å and all at 7.83 Å", "energy_meV_per_magnetic_atom": 3.6}, {"order": "spins opposed in all of the Cr–Cr pairs at 3.49 Å, none at 7.69 Å and all at 7.83 Å", "energy_meV_per_magnetic_atom": 20}]}, "structure": {"cell": {"a": 7.904, "b": 3.633, "c": 10.229, "beta": 111.22}, "sites": [["K", "2e", 0.2087, 0.25, 0.2475], ["Cr", "2e", 0.6234, 0.25, 0.1501], ["Ge", "2e", 0.144, 0.25, 0.5604], ["S", "2e", 0.1468, 0.25, 0.7869], ["S", "2e", 0.5952, 0.25, 0.9104], ["S", "2e", 0.6401, 0.25, 0.3962]], "relaxed_in": "r²SCAN", "starting_structure": "a calculated one from the Open Quantum Materials Database"}, "ground_state": {"method": "r²SCAN", "program": "dft", "energy_above_hull_meV_per_atom": 41}, "notes_on_the_results": {"notes": ["By their coarse meshes of k-points, the list's energies can be several meV off.", "The magnetic order is undecided, since the lowest states are too close to rank with confidence. One of them has opposed spins and no net moment, and the values are for another.", "This is the lowest state found from 11 collinear starts. The list's distances and energies, per Cr, are from rougher runs with fewer k-points, on the structure relaxed from parallel spins. With the full k-points, and relaxed only where that promised a gain, the best other state of short period (spins opposed in none of the pairs at 3.49 Å, none at 7.69 Å and all at 7.83 Å) lies 0.1 meV per Cr higher. An order that turns over less often, as with two layers up and two down, or unevenly, as with one spin in four, lies closer to parallel spins, at +0.1 meV per Cr with the full k-points, but isn't counted as the best other state. In the rougher runs, an opposed order at +0.1 meV per Cr has a gap in r²SCAN that is 0.07 eV wider than parallel spins'. The list leaves out further states, from +3.7 up.", "Without a U, the gap in r²SCAN of a compound with moments on an open d shell can be several times too narrow."]}}